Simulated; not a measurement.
{"property": "core-level binding energies and their shifts (XPS)", "surface": "bare Ru(0001)", "species": "HBr (hydrogen bromide), after a reaction on the surface. It is split into Br (bonded to the surface's Ru) and H (bonded to the surface's Ru). Within the adsorbate 1 Br–H bond opened.", "structure_from": "r²SCAN+rVV10 in our DFT code relaxed it, after a search with a learned potential. That search was for the whole adsorbate and met this product on the way, so other products may lie lower, and the barrier to it wasn't calculated. In that functional it lies at -2.94 eV from the clean slab and the free adsorbate.", "series": ["Core levels of the products of the adsorption of the hydrides of Ge, As, Se and Br on bare Ru(0001), changing the element", "Core levels of the products of the adsorption of the hydrogen halides on bare Ru(0001), changing the halogen", "Core levels of the products of the adsorption of HBr on the close-packed faces of bare metals, changing the metal", "Core levels of the products of the adsorption of HBr on the metals, nitrides and oxides that meet in selective deposition, changing the surface", "Core levels of the products of the adsorption of HBr on Ru(0001), changing how the surface is ended"], "slab": "The slab was cut from the bulk crystal, with 4 atomic layers. The lowest 2 are held at the bulk's places. Here its cell has 64 Ru, Br and H in all, on 1.01 nm², which makes 0.99 of the added species per nm².", "definition": "A binding energy is the energy that takes one electron out of that atom's core shell, with the other electrons relaxed and the nuclei held, as in the main line of an X-ray photoelectron spectrum (XPS). It counts from the Fermi level. For a shift from a gas, the clean face's work function is added. A shift is this line less the other, so that a positive one is a higher binding energy. Its initial-state part is the change in the depth of the shell's Kohn–Sham level without a hole, and its final-state part is the rest, which is negative where the hole is better screened. Satellites, multiplets and vibrations are left out.", "method": "Plane-wave PAW DFT in VASP 6.6.1, in r²SCAN, RPBE and PBEsol, all on that one structure, with a cutoff of 450 eV, real-space projectors, Gaussian smearing of 0.15 eV, a shifted 3×3 mesh, and the Coulomb kernel cut off across the vacuum. The PAW files are Ru, Br_GW and H. Each energy is the difference of two self-consistent total energies, with and without the hole (ΔSCF). The hole is spherical and has no spin, and the rest of the core is frozen. The runs have no spin. The electron goes to the Fermi level. Our own classical correction, for a charge and its mirror image with the calculated dipole, takes out the repulsion of the hole's periodic images. Charges are Bader's, from critic2, and count the hole's own. They're only a rough guide to a shift, since a hole makes its atom's basin swell, and the border between two atoms of one element moves easily. So a species' gain of Bader electrons overstates what the hole draws from the slab, most of all where its atom is bonded to the surface. A bond here is a distance within about 0.4 Å of the sum of two covalent radii.", "scale": "The calculation gives only differences, so each functional is made to match one measured line of each element, which no shift depends on: Br 3d5/2 at 77.36 eV in HBr gas (as given by Beach, 1985); Ru 3d5/2 at 280 eV from the Fermi level in ruthenium (as given by the X-Ray Data Booklet).", "known_errors": "Our lab check was on faces of metals, clean and with atoms or small molecules. r²SCAN missed 19 measured shifts of the substrate's own top atoms by 0.07 eV on average, or 20% of their mean size (RPBE by 0.06 eV and PBEsol by 0.06 eV), and by 0.1 at most, and had the right sign in 15 of the 15 of 0.2 eV or more. It missed 34 binding energies by 0.20 eV on average, or 0.05% (RPBE by 0.26 eV and PBEsol by 0.27 eV), and by 0.7 at most. In a change of those from one species or surface to another it missed by 0.29 eV, or 23% of the changes' mean size. That met our own marks. On the molecules by which we chose the PAW files, r²SCAN's shifts differed on average from those of all-electron PySCF, whose whole core relaxes, by 0.08 eV for Br (3%; 4 molecules; 0.01 eV in the final-state part alone) and 0.34 eV for Ru (5%; 3 molecules; 0.07 eV in the final-state part alone). In tests on Al, Cu or Ru, a line moved by 0.02 eV on average and 0.07 at most with the holes twice as far apart, at the same coverage (6 holes, in PBEsol); by 0.01 eV on average and 0.02 at most with a finer k-mesh (6 holes, in PBEsol); by 0.04 eV on average and 0.14 at most with a cutoff of 600 eV and exact projectors (6 holes, in r²SCAN). At the top of a tall species the holes' distance moved one by 0.11 eV. No thicker slab of a metal was tested. No shift of a surface species from a free molecule was checked against measurements, and such a one also has the error of the face's vacuum level. The lines are for this coverage, and include the field of the species in the other cells. In three PBEsol tests outside metals, a quarter of the coverage moved a line by 0.14 to 0.37 eV, or 14 to 27% of the species' change to the vacuum level. A line also depends on its structure: bonds 0.02 Å shorter moved one molecule's Hf 4f by 0.22 eV.", "substrate": {"about": "Its own lines are of a hole in a supercell of 96 atoms of the bulk crystal, at the slab's calculated lattice. The scales' crystals have lattices of their own, so even a pure metal's line can differ a little from the one that sets its scale.", "binding_energy_eV": {"Ru 3d5/2": {"r²SCAN": 279.99, "RPBE": 280.0, "PBEsol": 279.99}}, "clean_face's_work_function_eV": {"r²SCAN": 5.05, "RPBE": 4.87, "PBEsol": 5.17}, "work_function_with_the_species_in_r²SCAN_eV": 4.9}, "lines": [{"line": "Br 3d5/2", "atom": "Br1", "which_is": "Br, bonded to 3 Ru of the surface", "atoms_like_it_with_itself": 1, "bond_lengths_ang": {"surface Ru": [2.59, 2.59, 2.59]}, "height_over_the_clean_face's_outermost_heavy_atom_ang": 2.1, "binding_energy_eV": {"r²SCAN": 69.3, "RPBE": 69.41, "PBEsol": 69.4}, "shifts": [{"from": "free HBr's Br bonded to H", "eV": {"r²SCAN": -3.01, "RPBE": -3.09, "PBEsol": -2.78}, "initial-state_part_in_r²SCAN_eV": 1.1, "final-state_part_in_r²SCAN_eV": -4.11}], "in_r²SCAN": {"bader_charge_without_and_with_the_hole_e": [-0.35, 0.04], "species'_gain_of_bader_electrons_with_the_hole": 0.62, "correction_for_the_hole's_images_already_included_eV": -0.01}}, {"line": "Ru 3d5/2", "atom": "Ru2", "which_is": "surface Ru bonded to 9 Ru, and to Br of the species", "atoms_like_it_with_itself": 3, "bond_lengths_ang": {"Ru": "2.58 to 2.73", "species Br": [2.59]}, "height_over_the_clean_face's_outermost_heavy_atom_ang": 0.0, "binding_energy_eV": {"r²SCAN": 279.67, "RPBE": 279.68, "PBEsol": 279.71}, "shifts": [{"from": "the substrate's own line", "eV": {"r²SCAN": -0.33, "RPBE": -0.31, "PBEsol": -0.29}, "initial-state_part_in_r²SCAN_eV": -0.27, "final-state_part_in_r²SCAN_eV": -0.06}], "in_r²SCAN": {"bader_charge_without_and_with_the_hole_e": [0.04, -0.24], "correction_for_the_hole's_images_already_included_eV": 0.0}}, {"line": "Ru 3d5/2", "atom": "Ru3", "which_is": "surface Ru bonded to H and 9 Ru", "atoms_like_it_with_itself": 3, "bond_lengths_ang": {"H": [1.9], "Ru": "2.58 to 2.73"}, "height_over_the_clean_face's_outermost_heavy_atom_ang": 0.0, "binding_energy_eV": {"r²SCAN": 279.68, "RPBE": 279.69, "PBEsol": 279.7}, "shifts": [{"from": "the substrate's own line", "eV": {"r²SCAN": -0.31, "RPBE": -0.3, "PBEsol": -0.29}, "initial-state_part_in_r²SCAN_eV": -0.24, "final-state_part_in_r²SCAN_eV": -0.07}], "in_r²SCAN": {"bader_charge_without_and_with_the_hole_e": [0.03, -0.26], "correction_for_the_hole's_images_already_included_eV": 0.0}}], "agreement_of_the_functionals": {"shifts_whose_sign_they_agree_on": 3, "shifts_whose_sign_they_disagree_on": 0, "their_mean_span": "0.12 eV, or 10% of the shifts' mean size"}, "clean_face's_top_atoms'_binding_energies_in_r²SCAN_eV": ["Ru bonded to 9 Ru, 0.0 Å deep: 279.65", "Ru bonded to 12 Ru, 2.0 Å deep: 280.16"], "structure": {"about": "In Å, with z along the outward normal. The atoms with lines are numbered, and the rest of the species and the slab's nearest atoms follow.", "cell_ang": [[10.788, 0.0, 0.0], [-5.394, 9.343, 0.0], [0.0, 0.0, 19.0]], "atoms": ["Br1 0.00 0.00 0.00", "Ru2 1.35 -0.77 -2.06", "Ru3 1.34 3.92 -2.06", "H 2.71 3.13 -1.00", "Ru 2.70 4.68 -4.12", "Ru 1.36 -2.33 -4.13", "Ru 1.35 2.35 -4.12", "Ru 0.00 4.68 -4.14", "Ru 2.70 0.00 -4.13", "Ru -1.36 -0.78 -2.06", "Ru -0.01 1.57 -2.07", "Ru 0.00 0.01 -4.15", "Ru 0.00 6.24 -2.08", "Ru 2.69 6.24 -2.08", "Ru -1.35 3.91 -2.09", "Ru 4.06 -0.77 -2.09", "Ru 2.71 -3.12 -2.08", "Ru 2.73 1.57 -2.08", "Ru 4.06 3.91 -2.06", "Ru 0.00 -3.14 -2.09"]}, "run_times": ["the ground state of a slab in VASP, in PBEsol and then RPBE and then r²SCAN (66 atoms): 880 s on 16 vCPUs (Intel Xeon).", "a core hole of a slab in VASP, in PBEsol and then RPBE and then r²SCAN, 3 runs (66 atoms): 1,070 to 1,397 s each on 16 vCPUs (AMD EPYC)."]}